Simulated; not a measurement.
{"title": "CH₃* + H* → CH₄(g), at a threefold atom at the trench's edge and the dimer atom that it bears (In–CH₃ and As–H) on InAs(001)-β2(2×4)", "sort": "recombinative desorption", "process": "epitaxy on InAs from the vapour, or its doping, pretreatment or contamination", "equation": "CH₃* + H* → CH₄(g)", "surface": "InAs(001)-β2(2×4): two As dimers on top and one in a trench. It is clean but for the reacting site. The site is a threefold atom at the trench's edge and the dimer atom that it bears (In and As), of which the first bears CH₃ and the second H. In the equation, * marks a group on the surface.", "series": [{"series": "recombinative desorption, as the crystal changes (reaction: CH₃* + H* → CH₄(g); face: (001)-β2(2×4); cover of the other sites: none; site: a threefold atom at the trench's edge and the dimer atom that it bears)", "what_changes": "the crystal", "here": "InAs, at a threefold atom at the trench's edge and the dimer atom that it bears (In–CH₃ and As–H)"}, {"series": "recombinative desorption, as the reaction changes (crystal: InAs; face: (001)-β2(2×4); cover of the other sites: none; site: a threefold atom at the trench's edge and the dimer atom that it bears)", "what_changes": "the reaction", "here": "CH₃* + H* → CH₄(g), at a threefold atom at the trench's edge and the dimer atom that it bears (In–CH₃ and As–H)"}], "method": {"slab": "The slab has 7 atomic layers, and was built at the bulk's r²SCAN+rVV10 lattice constants. Its lowest two layers are held, as is the underside's ending of H on three dangling bonds in four. The top's reconstruction and cover were chosen, and weren't tested against others. For this record DFT relaxed all but the 56 held atoms of the slab's 129 (In₄₄As₅₆CH₂₈), in a periodic cell of 17.20 by 17.20 Å at 90° (2.96 nm²) that is 25 Å high.", "dft": "Plane-wave PAW DFT in our DFT code, with a cutoff of 510 eV (around which the plane waves fade out), the single k-point (0.25, 0.25), Gaussian smearing of 0.02 eV and a dipole correction. Each gas is one molecule in a box, at the same cutoff. Structures were converged on r²SCAN+rVV10's own forces, to 0.03 eV/Å unless a doubt says otherwise, by our optimiser, in which a learned potential only chooses the next point. Each energy is then a single point with a search for lower electronic states, magnetic ones included. The values in HSE06-D3(BJ), rev-vdW-DF2 and RPBE are such single points on r²SCAN+rVV10's structures, and not those methods' own minima or saddles. RPBE has no dispersion term, so can put a state that dispersion binds, as it does a large adsorbed molecule, far too high.", "search": "Paths were searched with the potential PET-MAD (PET-MAD-S 1.6, learned from r²SCAN without spin), with D3(BJ) added. From 1 choice of reacting atoms it relaxed 96 poses with the bonds half made, tried to climb from 2 of them to saddles, and drove the bonds from 10 other starts, and found 9 paths, repeats included. One of the lowest paths was then tried in DFT. Each saddle has a negative curvature in DFT, and was followed down on both sides. A lower path, or another reaction altogether, may exist.", "zero_point_terms": "They are harmonic, from the vibrations of 11 atoms at and around the reacting bonds, with all the others held. Each is for r²SCAN+rVV10's own states, and needn't suit a method whose value is between others."}, "known_errors": ["This sort of step missed our check against measurements. Against 6 measured barriers to the desorption of H₂ from Si, Ge and diamond, and of HCl and HBr from Ge, with zero-point terms added and the lowest of our mechanisms for each, r²SCAN+rVV10 was off by 0.33 eV on average (15% of their mean size), and too high in 4. On the same structures the error was 0.34 eV (15%) in HSE06-D3(BJ), 0.43 eV (19%) in rev-vdW-DF2, 0.49 eV (21%) in RPBE. Of 8 differences over 0.3 eV between those cases, r²SCAN+rVV10 had the right sign in 8, and was off by 0.63 eV (39%) on average. Most of the references rest on desorption peaks with an assumed prefactor, and are uncertain by about 15%. The largest misses, on diamond, are each for one mechanism. ", "In 94 random steps of this kind, a second search with two to four times the tries found a path more than 0.1 eV lower, or one with no barrier, in 6, where barriers averaged 1.0 eV. Six slower ones hadn't ended, and neither search can find a mechanism that wasn't among its routes.", "On our structures, mostly of non-metals, VASP's single points repeated 133 of r²SCAN+rVV10's barriers to 0.008 eV on average (1% of their mean size), and 159 reaction energies to 0.012 eV (1%). A finer k-mesh moved such values by under 0.01 eV on average (under 1%), and by 0.17 eV at most.", "Energies are electronic ones, extrapolated to no smearing, with no zero-point, thermal or entropy terms and no spin–orbit coupling. They hold for this slab and coverage, and the slab's size wasn't varied for this case."], "doubts": ["Some of these results are doubtful; see the notes after them."], "reacting_bonds": {"site_and_mechanism": "the two groups join and leave", "bonds_to_form": ["C126–H125"], "bonds_to_break": ["In14–C126", "As4–H125"]}, "outcome": "One saddle was found on the path.", "values": [{"quantity": "barrier", "definition": "The energy of the saddle less that of the surface before the step. The path itself starts 0.54 eV above the latter, and no barrier between those two was calculated.", "eV": {"r²SCAN+rVV10": 1.63, "HSE06-D3(BJ)": 1.74, "rev-vdW-DF2": 1.53, "RPBE": 1.57}, "agreement": "The slab's 3 methods with dispersion span 0.21 eV, or 13% of r²SCAN+rVV10's value.", "zero_point_term_to_add_eV": {"r²SCAN+rVV10": -0.09}}, {"quantity": "reverse barrier", "definition": "The energy of the saddle less that of the path's end.", "eV": {"r²SCAN+rVV10": 2.17, "HSE06-D3(BJ)": 2.24, "rev-vdW-DF2": 2.19, "RPBE": 2.22}, "agreement": "The slab's 3 methods with dispersion span 0.07 eV, or 3% of r²SCAN+rVV10's value.", "zero_point_term_to_add_eV": {"r²SCAN+rVV10": -0.16}}, {"quantity": "reaction energy", "definition": "The energy of the products apart less that of the surface before the step. It's negative where the step releases energy. The surface after is the lowest of 2 relaxed forms.", "eV": {"r²SCAN+rVV10": -0.33, "HSE06-D3(BJ)": -0.24, "rev-vdW-DF2": -0.49, "RPBE": -0.79}, "agreement": "The slab's 3 methods with dispersion agree on the sign, and span 0.25 eV, or 76% of r²SCAN+rVV10's value. RPBE, without dispersion, has the same sign as r²SCAN+rVV10.", "zero_point_term_to_add_eV": {"r²SCAN+rVV10": 0.04}}, {"quantity": "reaction energy before anything leaves", "definition": "The energy of the path's end less that of the surface before the step.", "eV": {"r²SCAN+rVV10": -0.54, "HSE06-D3(BJ)": -0.5, "rev-vdW-DF2": -0.65, "RPBE": -0.66}, "agreement": "The slab's 3 methods with dispersion agree on the sign, and span 0.15 eV, or 28% of r²SCAN+rVV10's value. RPBE, without dispersion, has the same sign as r²SCAN+rVV10.", "zero_point_term_to_add_eV": {"r²SCAN+rVV10": 0.07}}, {"quantity": "desorption energy of what leaves", "definition": "The energy of the products apart less that of the path's end. It includes the surface's relaxation afterwards, and no barrier to it was searched for.", "eV": {"r²SCAN+rVV10": 0.21, "HSE06-D3(BJ)": 0.26, "rev-vdW-DF2": 0.16, "RPBE": -0.13}, "agreement": "The slab's 3 methods with dispersion agree on the sign, and span 0.10 eV, or 48% of r²SCAN+rVV10's value. RPBE, without dispersion, has the opposite sign to r²SCAN+rVV10.", "zero_point_term_to_add_eV": {"r²SCAN+rVV10": -0.03}}], "rate_constants": {"about": "log₁₀ of rates in s⁻¹ over one saddle at one site, by harmonic transition-state theory. Each takes its method's energies, and r²SCAN+rVV10's quantum vibrations of the atoms that the zero-point terms cover, with those under 50 cm⁻¹ raised to that. The spread is that of the methods with dispersion. It isn't the whole error, since tunnelling, other paths, anharmonic motion and the other atoms' entropy are left out. None is given where a barrier is too low for the theory, or from a molecule that the method binds by under 3kT. They haven't been checked against measurements, and aren't rates of growth or etching.", "tables": [{"of": "From the surface before the step over the saddle.", "rates": [{"celsius": 400, "log10_per_second": {"r²SCAN+rVV10": 1.4, "HSE06-D3(BJ)": 0.6, "rev-vdW-DF2": 2.1, "RPBE": 1.9}, "spread_in_decades": 1.5}, {"celsius": 550, "log10_per_second": {"r²SCAN+rVV10": 3.6, "HSE06-D3(BJ)": 2.9, "rev-vdW-DF2": 4.2, "RPBE": 3.9}, "spread_in_decades": 1.3}, {"celsius": 700, "log10_per_second": {"r²SCAN+rVV10": 5.0, "HSE06-D3(BJ)": 4.5, "rev-vdW-DF2": 5.5, "RPBE": 5.4}, "spread_in_decades": 1.0}]}, {"of": "Backwards from the path's end over the saddle. The molecule can desorb instead, so this doesn't rank gases by how readily they react.", "rates": [{"celsius": 400, "log10_per_second": {"r²SCAN+rVV10": -3.7, "HSE06-D3(BJ)": -4.3, "rev-vdW-DF2": null, "RPBE": null}}, {"celsius": 550, "log10_per_second": {"r²SCAN+rVV10": null, "HSE06-D3(BJ)": -1.4, "rev-vdW-DF2": null, "RPBE": null}}]}]}, "states": {"about": "All of these are r²SCAN+rVV10's, unless a key names another method. An atom's number is its place in the cell, and a bonded neighbour is any atom within about 1.3 times the sum of the covalent radii, which at a saddle can be a mere contact. Energies count from the surface before the step, with any arriving gas far away. An imaginary wavenumber is from DFT's curvature along a direction that the optimiser's model gave, so its size is a lower limit. Stiff vibrations are the harmonic ones above 1300 cm⁻¹, of the atoms around the reacting bonds alone. Bader's charges are left out where their basins were doubtful, and on a slab with covalent bonds between like atoms, where their signs can mislead. Löwdin's are on another scale, and are too positive by the electrons that their orbitals miss, as their mean shows. A slab's gap and edges are those of the whole thin slab at its k-points, surface states and underside included, so they aren't the material's own. Those points omit Γ, so they can overstate even the slab's gap, and serve only to compare states. Where a molecule has no bound empty level, its LUMO is a state of its box. The dipole is the whole cell's, and is positive where its positive end is on top.", "in_order": [{"state": "the surface before the step", "is": "a minimum", "energy_eV": 0.0, "lengths_Å": {"C126–H125": 4.3, "In14–C126": 2.17, "As4–H125": 1.51}, "stiff_vibrations_per_cm": [1442, 1446, 2183, 3038, 3128, 3138], "bonded_neighbours_Å": {"As4": "H125 1.51, As6 2.48, In13 2.71, In14 2.72", "In14": "C126 2.17, As31 2.65, As27 2.70, As4 2.72", "H125": "As4 1.51", "C126": "H129 1.09, H128 1.09, H127 1.09, In14 2.17"}, "loewdin_charges_e": {"As4": 0.04, "In14": 0.48, "H125": 0.04, "C126": -0.75, "mean of all atoms": 0.03}, "gap_eV": {"r²SCAN+rVV10": 1.13, "HSE06-D3(BJ)": 1.5}, "band_edges_from_the_vacuum_eV": {"r²SCAN+rVV10": {"highest_filled": -5.13, "lowest_empty": -4.0}, "HSE06-D3(BJ)": {"highest_filled": -5.33, "lowest_empty": -3.83}}, "dipole_e_Å": -0.42}, {"state": "the path's start", "is": "a minimum", "energy_eV": 0.54, "lengths_Å": {"C126–H125": 4.61, "In14–C126": 2.16, "As4–H125": 1.52}}, {"state": "the saddle", "is": "a saddle", "energy_eV": 1.63, "lengths_Å": {"C126–H125": 1.62, "In14–C126": 2.36, "As4–H125": 1.77}, "angles_deg": {"In14–C126–H125": 57, "As4–H125–C126": 174}, "imaginary_wavenumber_per_cm": 1230, "stiff_vibrations_per_cm": [1433, 1446, 2991, 3079, 3134], "bonded_neighbours_Å": {"As4": "H125 1.77, As6 2.46, In13 2.72, In14 2.79", "In14": "H125 2.00, C126 2.36, As31 2.60, As27 2.66, As4 2.79", "H125": "As4 1.77, In14 2.00", "C126": "H128 1.09, H127 1.09, H129 1.10, In14 2.36"}, "loewdin_charges_e": {"As4": -0.16, "In14": 0.48, "H125": 0.16, "C126": -0.76, "mean of all atoms": 0.03}, "gap_eV": {"r²SCAN+rVV10": 1.13, "HSE06-D3(BJ)": 1.49}, "dipole_e_Å": -0.58}, {"state": "the path's end", "is": "a minimum", "energy_eV": -0.54, "lengths_Å": {"C126–H125": 1.09, "In14–C126": 3.46, "As4–H125": 3.94}, "stiff_vibrations_per_cm": [1318, 1330, 1544, 1549, 3006, 3098, 3125, 3151], "bonded_neighbours_Å": {"As4": "As6 2.48, In14 2.59, In13 2.71", "In14": "As4 2.59, As31 2.61, As27 2.65", "H125": "C126 1.09", "C126": "H128 1.09, H127 1.09, H129 1.09, H125 1.09"}, "loewdin_charges_e": {"As4": -0.12, "In14": 0.36, "H125": 0.19, "C126": -0.62, "mean of all atoms": 0.03}, "gap_eV": {"r²SCAN+rVV10": 1.11, "HSE06-D3(BJ)": 1.47}, "dipole_e_Å": -0.61}, {"state": "the surface after the step", "is": "a minimum", "bonded_neighbours_Å": {"As4": "As6 2.48, In14 2.59, In13 2.72", "In14": "As4 2.59, As31 2.61, As27 2.66"}, "loewdin_charges_e": {"As4": -0.12, "In14": 0.36, "mean of all atoms": 0.03}, "gap_eV": {"r²SCAN+rVV10": 1.1, "HSE06-D3(BJ)": 1.47}, "band_edges_from_the_vacuum_eV": {"r²SCAN+rVV10": {"highest_filled": -5.26, "lowest_empty": -4.15}, "HSE06-D3(BJ)": {"highest_filled": -5.45, "lowest_empty": -3.98}}, "dipole_e_Å": -0.65}, {"state": "the leaving gas", "is": "a molecule of CH₄", "lengths_Å": {"C126–H125": 1.09}, "bonded_neighbours_Å": {"H125": "C126 1.09", "C126": "H127 1.09, H128 1.09, H129 1.09, H125 1.09"}, "loewdin_charges_e": {"H125": 0.21, "C126": -0.65, "mean of all atoms": 0.04}, "homo_lumo_gap_eV": {"r²SCAN+rVV10": 9.74, "HSE06-D3(BJ)": 10.18}}]}, "structures": {"about": "Positions in Å of the reacting groups and the atoms that hold them, with the vacuum along +z. The slab is periodic in its plane, so two bonded atoms may be printed a cell apart. The minima and saddles are r²SCAN+rVV10's.", "the path's start": "As4 8.71 7.39 15.71; As6 8.66 9.84 16.21; In13 6.30 6.63 14.58; In14 11.14 6.58 14.63; As27 10.89 4.29 13.22; As31 10.99 8.54 12.83; H125 8.71 7.59 14.20; C126 12.84 6.58 15.97; H127 12.96 7.57 16.41; H128 12.68 5.84 16.76; H129 13.74 6.32 15.41", "the saddle": "As4 8.54 7.44 16.20; As6 8.64 9.90 16.28; In13 6.49 6.66 14.59; In14 10.49 6.63 14.38; As27 10.87 4.27 13.20; As31 10.95 8.64 12.80; H125 10.25 6.99 16.33; C126 11.84 6.66 16.30; H127 12.00 7.60 16.84; H128 11.72 5.84 17.00; H129 12.75 6.47 15.72", "the path's end": "As4 8.65 7.34 16.24; As6 8.65 9.83 16.26; In13 6.56 6.69 14.65; In14 10.21 6.61 14.31; As27 10.88 4.28 13.21; As31 10.94 8.60 12.79; H125 12.57 6.95 15.95; C126 13.46 6.51 15.50; H127 14.32 7.11 15.79; H128 13.58 5.49 15.86; H129 13.38 6.50 14.41"}, "notes_on_the_results": {"doubts": ["The path's start lies 0.54 eV above the surface before the step. No path up to it was converged, so a higher saddle may lie there."]}, "run_times": ["relaxations with the learned potential PET-MAD and D3(BJ) (129 atoms): 36 s on 8 vCPUs (AMD EPYC).", "search for the step's paths with the learned potential PET-MAD and D3(BJ) (129 atoms): 1,683 s on 16 vCPUs (AMD EPYC).", "r²SCAN+rVV10 relaxation in our DFT code, with the learned potential PET-MAD choosing the steps, 3 runs (124 to 129 atoms): 194 to 561 s each on 16 vCPUs (AMD EPYC, Intel Xeon).", "r²SCAN+rVV10 single point in our DFT code, with a search for lower electronic states, 7 runs (124 to 129 atoms): 278 to 1,526 s each on 16 vCPUs (AMD EPYC, AMD EPYC 9755, Intel Xeon, Intel Xeon 6975P-C, Intel Xeon Platinum 8488C).", "r²SCAN+rVV10 search for saddles and their ends in our DFT code, with the learned potential PET-MAD choosing the steps (129 atoms): 2,782 s on 16 vCPUs (AMD EPYC).", "r²SCAN+rVV10 relaxation of a molecule in our DFT code, with the learned potential PET-MAD choosing the steps (5 atoms): 31 s on 8 vCPUs (Intel Xeon).", "r²SCAN+rVV10 single point of a molecule in our DFT code, with a search for lower electronic states (5 atoms): 29 s on 8 vCPUs (Intel Xeon).", "rev-vdW-DF2 single point of a molecule in our DFT code, with a search for lower electronic states (5 atoms): 20 s on 8 vCPUs (Intel Xeon).", "RPBE single point of a molecule in our DFT code, with a search for lower electronic states (5 atoms): 14 s on 8 vCPUs (Intel Xeon).", "HSE06-D3(BJ) single point of a molecule in our DFT code, with a search for lower electronic states (5 atoms): 23 s on 8 vCPUs (Intel Xeon).", "rev-vdW-DF2 single point in our DFT code, with a search for lower electronic states (129 atoms): 750 s on 16 vCPUs (Intel Xeon).", "RPBE single point in our DFT code, with a search for lower electronic states (129 atoms): 352 s on 16 vCPUs (Intel Xeon).", "HSE06-D3(BJ) single point in our DFT code, with a search for lower electronic states (129 atoms): 45 s on one H100.", "rev-vdW-DF2 single points on 3 structures in our DFT code, with a search for lower electronic states (129 atoms): 1,063 s on 16 vCPUs (Intel Xeon).", "RPBE single points on 3 structures in our DFT code, with a search for lower electronic states (129 atoms): 771 s on 16 vCPUs (Intel Xeon).", "HSE06-D3(BJ) single points on 3 structures in our DFT code, with a search for lower electronic states (129 atoms): 138 s on one H100.", "r²SCAN+rVV10 force constants by finite differences in our DFT code, 4 runs (124 to 129 atoms): 1,622 to 3,517 s each on 16 vCPUs (AMD EPYC, Intel Xeon).", "r²SCAN+rVV10 force constants by finite differences in our DFT code (5 atoms): 199 s on 8 vCPUs (Intel Xeon)."]}